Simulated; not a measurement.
{"formula": "NiV9O15", "space_group": "P-1", "property": "orbital make-up of the electronic states", "method": {"name": "r²SCAN+U (U = 2.4 eV on Ni and 1 eV on V), with Löwdin's projections of the states", "program": "our DFT code", "known_error": "In our tests on eleven compounds of Cr to Ni, VASP's U, which acts on other orbitals than our DFT code's, gave the d states 1 to 9 points more of the valence edge, in one made the lowest empty state another band's, and moved the d states' centre up by up to 0.4 eV and the anion's p down by up to 0.6 in the five where those were compared, while another choice of orbitals often changes a share by 10 to 60% of itself."}, "notes": ["Our DFT code projects the states on free atoms' orbitals, made orthogonal by Löwdin's method, and our own script averages over energy, so counts and shares are approximate.", "A shell's centre is the mean energy of the middle 80% of its filled states, over all its element's atoms, and its marks are the means around their 10% and 90% points. Its count includes its share of the bonds, so a formally empty shell has one too.", "What a shell has below the lowest energy that is counted, as in the 2s bands of N, O and F, is left out, so its count can be short.", "Energies are from the Fermi level, and states are counted down to −12 eV. A shell may have gaps between its marks, so its centre is a mean and needn't be a level. Weight in a distant band can pull a mark far out, and the centre too.", "The U lowers the filled states of the shell that it acts on and raises the empty ones, so these figures depend on its size.", "Densities of states are of both spins, and are converged to about 5%, except beside narrow peaks and in dips. Those at the Fermi level are averaged over about 0.1 eV, so beside a steep edge they take in its tail.", "The rest of the states lies in shells that aren't named, such as most elements' outer s, or in no orbital, as between the atoms. Most metals' empty p shells aren't projected on, so their neighbours' counts and shares take in part of that weight.", "The remaining notes are on the crystal's structure and ground state.", "r²SCAN+U can choose the wrong magnetic order, or give one to a crystal that really has none."], "caution": "The crystal's structure or ground state is in some doubt; see the notes after the results.", "structure": {"cell": {"a": 7.411, "b": 8.69, "c": 8.937, "alpha": 80.84, "beta": 71.94, "gamma": 66.97}, "sites": [["Ni", "2i", 0.1673, 0.2418, 0.2193], ["V", "2i", 0.0334, 0.1595, 0.9787], ["V", "2i", 0.0636, 0.038, 0.6173], ["V", "2i", 0.1307, 0.3594, 0.5754], ["V", "2i", 0.2299, 0.5605, 0.1807], ["V", "2i", 0.2673, 0.4435, 0.8217], ["V", "2i", 0.3287, 0.7615, 0.7816], ["V", "2i", 0.37, 0.6408, 0.4215], ["V", "2i", 0.4313, 0.9611, 0.3773], ["V", "2i", 0.4765, 0.8387, 0.0157], ["O", "2i", 0.0729, 0.3411, 0.8195], ["O", "2i", 0.0839, 0.9889, 0.8366], ["O", "2i", 0.0951, 0.6773, 0.8431], ["O", "2i", 0.1091, 0.4216, 0.3621], ["O", "2i", 0.1108, 0.7273, 0.3643], ["O", "2i", 0.1272, 0.0578, 0.3774], ["O", "2i", 0.272, 0.7382, 0.0235], ["O", "2i", 0.292, 0.0732, 0.0309], ["O", "2i", 0.2948, 0.3866, 0.0335], ["O", "2i", 0.3098, 0.1201, 0.5608], ["O", "2i", 0.3102, 0.8169, 0.5639], ["O", "2i", 0.3282, 0.462, 0.5773], ["O", "2i", 0.4788, 0.1374, 0.2236], ["O", "2i", 0.4835, 0.4786, 0.2411], ["O", "2i", 0.4885, 0.7839, 0.24]], "relaxed_in": "r²SCAN+U (U = 2.4 eV on Ni and 1 eV on V)", "starting_structure": "a calculated one from the Materials Project"}, "values": {"filled_shells": {"Ni 3d": {"electrons_per_atom": 8.2, "centre_eV": -3.98, "lower_mark_eV": -6.7, "upper_mark_eV": -2.4}, "V 3d": {"electrons_per_atom": 3.1, "centre_eV": -2.93, "lower_mark_eV": -6.5, "upper_mark_eV": -0.4}, "O 2p": {"electrons_per_atom": 5.0, "centre_eV": -4.89, "lower_mark_eV": -6.8, "upper_mark_eV": -2.9}}, "states_at_the_fermi_level_per_eV_per_atom": 0.21, "mean_states_per_eV_per_atom_in_ranges_from_the_fermi_level": {"−1.5 to 0 eV": 0.45, "−0.3 to 0 eV": 0.4, "0 to 0.3 eV": 0.13, "0 to 1.5 eV": 0.25}, "shares_at_the_fermi_level_percent": {"V 3d": 75, "O 2p": 22, "Ni 3d": 1, "the rest": 2}, "states_at_the_fermi_level_per_eV_per_atom_of_its_element": {"Ni 3d": 0.04, "V 3d": 0.43, "O 2p": 0.077}}, "ground_state": {"method": "r²SCAN+U", "program": "our DFT code", "energy_above_hull_meV_per_atom": 16, "magnetic_order": "ferrimagnetic", "kind_of_order_is_decided_in_this_method": false}, "notes_on_the_results": {"notes": ["Within 1.5 eV of the Fermi level the density of states, per eV and atom and averaged over about 0.1 eV, is highest (0.60) at −0.65 eV. It stays above half of that from −1.38 to −0.08 eV. Within 1.5 eV of the Fermi level it is lowest (0.033) at +0.35 eV.", "The remaining notes are on the crystal's structure and ground state.", "The lowest calculated mixture of competing phases rests on the fitted energy of Ni, with which that metal's compounds are usually off by 0.1 eV for each of its atoms, and seldom by over 0.3. Alloys and other metal-rich compounds of Ni are left out in r²SCAN+U, and one of them might lower the mixture.", "The magnetic order is undecided, since the lowest states are too close to rank with confidence.", "The electrons with a U may settle in several states, and this is the lowest that a search found in this cell.", "The crystal comes out as a metal with its U, which suits insulators: a U favours moments, and an order of charges or orbitals that would open a gap can be missed."]}, "run_times": {"this_property": ["Our DFT code, r²SCAN+U single point with density of states (50 atoms, 150 k-points, 720-point k-mesh for the density of states, spin-polarised): 12 min on 32 vCPUs (AMD EPYC)."]}}